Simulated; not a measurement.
{"formula": "Y4MgS7", "space_group": "Cm", "property": "Pockels effect", "method": {"name": "r²SCAN perturbation theory for χ⁽²⁾, the Raman tensors, the Born charges and the vibrations at Γ, in a clamped cell at 0 K and at low optical frequency", "program": "The DFT code, with our own scripts for combining those by Veithen, Gonze and Ghosez's formula", "known_error": "The error of these figures isn't known, since our tests against measurement counted no such run."}, "notes": ["The remaining notes are on the crystal's structure and ground state.", "The gap in r²SCAN is typically 20 to 30% too narrow, by our tests."], "caution": "Some of these results are doubtful; see the notes after them.", "structure": {"cell": {"a": 12.589, "b": 3.804, "c": 11.485, "beta": 105.22}, "sites": [["Y", "2a", 0, 0, 0], ["Y", "2a", 0.1176, 0, 0.4375], ["Y", "2a", 0.307, 0, 0.2018], ["Y", "2a", 0.6929, 0, 0.7961], ["Mg", "2a", 0.89, 0, 0.5844], ["S", "2a", 0.0378, 0, 0.7831], ["S", "2a", 0.2718, 0, 0.6515], ["S", "2a", 0.3394, 0, 0.953], ["S", "2a", 0.5048, 0, 0.516], ["S", "2a", 0.6602, 0, 0.0577], ["S", "2a", 0.7479, 0, 0.366], ["S", "2a", 0.9636, 0, 0.2211]], "relaxed_in": "r²SCAN", "starting_structure": "a calculated one from the Materials Project"}, "values": {"largest_r_pm_per_V": null, "largest_n3r_pm_per_V": null, "largest_n3r_over_the_permittivity_along_the_field_pm_per_V": null}, "ground_state": {"method": "r²SCAN", "program": "dft", "energy_above_hull_meV_per_atom": 24, "magnetic_order": "none"}, "notes_on_the_results": {"notes": ["This run failed a check, so its figures are only in these notes, as calculated, and aren't given as values. The polar vibrations' springs are so weak, above all that of the one at 32 cm⁻¹, that an error of 0.06 eV/Å² in the force constants could change the result by more than a quarter. That vibration's kinetic energy is 55% S and 44% Y.", "The electrons' response keeps r²SCAN's own gap, which is about 1.3 eV on its k-mesh, though a mesh can miss the band edges. The cell is clamped, as above its acoustic resonances, so the part that a piezoelectric strain adds is left out.", "r in pm/V, with its electrons' and its ions' parts in brackets, and x along a, y along b and z normal to both: r₁₃ = −5.53 (−0.05, −5.48), r₃₃ = +4.69 (−0.06, +4.75), r₅₃ = −3.51 (−0.27, −3.25), r₂₃ = −3.13 (−0.30, −2.83), r₁₁ = −2.64 (+0.03, −2.68), r₃₁ = +1.77 (−0.27, +2.04), and the other independent entries are smaller.", "The largest coefficient for any polarisation of the light and direction of the field is 7.34 pm/V, for light polarised at θ = 73° from z and φ = 0° from x, and a field at θ = 26° from z and φ = 0° from x. The clamped permittivity along that field is 47.3.", "Of that coefficient, taken as positive, the electrons give +0.19 pm/V and the ions +7.15. The ions' largest part comes from the vibration at 32 cm⁻¹ (+6.78 pm/V, with its kinetic energy 55% on S and 44% on Y). An assumed error of 0.06 eV/Å² in the force constants could change the largest r by about 2.46 pm/V.", "The electrons' refractive index n at low frequency is 2.448 for light polarised at θ = 35° from z and φ = 0° from x; 2.490 at θ = 55° from z and φ = 180° from x; 2.545 along b (x lies along a, and z is normal to a and b). A field E changes the refractive index n by −n³rE/2.", "The product n³r reaches 110 pm/V, for about the same light and field as r.", "The ratio of n³r to the clamped permittivity along the field reaches 2.50 pm/V, for light polarised at θ = 73° from z and φ = 0° from x, and a field at θ = 70° from z and φ = 0° from x. There n is 2.464, the clamped permittivity is 31.4, and r is 5.24 pm/V, of which the electrons give +0.09 pm/V and the ions +5.16. The ions' largest part comes from the vibration at 32 cm⁻¹ (+4.74 pm/V, with its kinetic energy 55% on S and 44% on Y). An assumed error of 0.06 eV/Å² in the force constants could change the r in the largest n³r over the permittivity by about 1.73 pm/V."]}, "run_times": {"this_property": ["r²SCAN DFPT Raman tensors and χ⁽²⁾ with their ground state (12 atoms, 72 k-points, 192-point k-mesh for the density and further k-points of its own for the field's response): 9.0 min on 16 vCPUs (Intel Xeon).", "r²SCAN DFPT Γ-point phonons, permittivity and Born charges with their ground state (12 atoms, 80 k-points, 240-point k-mesh for the density and further k-points of its own for the field's response): 52 s on 16 vCPUs (AMD EPYC).", "r²SCAN DFPT Γ-point phonons with their ground state (12 atoms, 225 k-points): 1.9 min on 16 vCPUs (Intel Xeon).", "Together these used 3.1 vCPU-hours."]}}